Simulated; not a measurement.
{"layers_of": "CN", "formula": "CN", "series": "Only the coverage changes.", "face": "tetragonal MoSi₂(110)", "about": "Part of a network of reactions for the thermal atomic layer deposition of MoSi2 on itself. The slab was cut from the crystal at rev-vdW-DF2's lattice (a = 3.215, c = 7.867 Å), and is 6.8 Å thick, with its lowest 50% of atoms held and Mo and Si outermost. In rev-vdW-DF2 its surface energy is 8% above that of the lowest face that was tried, (112), at chemical potentials midway between those of the film's equilibria with its two neighbouring solids. In rev-vdW-DF2's tests of this slab with Cl, CO and an adatom, a finer k-mesh than the energies' moved an energy of adsorption by up to 0.005 eV (0.2%), a wider cell (where the site was the same) by 0.007 eV (0.3%), and more held layers by 0.04 eV (2.1%), where the percentages are of those energies' mean size. The film is taken to be this form of the crystal, though it may grow in another, or be amorphous.", "method": "Plane-wave PAW DFT in our DFT code. rev-vdW-DF2 made the structures and vibrations, from starts that learned potentials proposed, and r²SCAN+rVV10, optB88-vdW and RPBE are single points on those structures. optB88-vdW is close kin to rev-vdW-DF2, so their agreement shows little. RPBE has no dispersion, so it binds large fragments too weakly, to the slab and to each other. A star marks what is adsorbed. Energies are electronic, with no zero-point energy unless they say so. PET-MAD ran with D3 dispersion. The slab is Mo28Si56, with its lowest 42 atoms held, in a cell of 1.25 nm² by 25 Å, with a dipole correction. Its k-mesh is 2×2 shifted for structures and 3×3 for energies, which are extrapolated from a Gaussian smearing of 0.2 eV. Each energy had a search for lower electronic states. rev-vdW-DF2's also tested for a magnet, and the other methods have spin only where it found one. Each layer is the lowest that was found with every copy whole and touching the slab, and with no atom of the slab over about 1.8 Å from its site. It has to repeat with the cell, so an order that doesn't fit is missed. Copies may not come within bonding distance, of about 1.25 single bonds, except by metal, Si or B atoms, or as bare P. Nothing here tests a layer against breaking up, or against a compound of the film.", "known_errors": ["Against 9 binding energies of H, O and small molecules on Ru, Rh and Ir, derived from measurements, the mean absolute error was 0.33 eV (29% of the mean size) in rev-vdW-DF2, 0.49 (43%) in r²SCAN+rVV10, 0.33 (29%) in optB88-vdW and 0.29 (25%) in RPBE. In rev-vdW-DF2, all of them were too strong. RPBE's error is mostly that of NH₃ and two alkanes, which it binds too weakly or not at all. In rev-vdW-DF2, 7 differences between them of over 0.2 eV (0.61 on average) were 25% off, and 100% had the right sign. So rev-vdW-DF2 missed our pass mark (0.2 eV and 25%, with differences under 50% off and 85% right in sign). Trends between faces are barely tested. No measured case had a halogen, a precursor or a large ligand, or was on Mo or a compound.", "Against the 7 densest layers seen in vacuum on Ru and Rh, the mean absolute error was 0.10 of a layer (17% of the mean size) in rev-vdW-DF2, 0.14 (23%) in r²SCAN+rVV10, 0.10 (17%) in optB88-vdW and 0.08 (14%) in RPBE. Ours end where one more molecule binds by under 30 kT, partly at assumed temperatures, and Cl's and Br's were 56% and 31% too dense in rev-vdW-DF2, though slow sticking may limit the measured ones. Against 2 measured falls of binding with coverage on Ru, the mean absolute error was 0.18 eV (41% of the mean size) in rev-vdW-DF2, 0.15 (34%) in r²SCAN+rVV10, 0.18 (40%) in optB88-vdW and 0.07 (16%) in RPBE. So rev-vdW-DF2 met our pass mark (20% in the layers, and 0.2 eV and 50% in the falls). No measured case was of a large ligand, or on Mo or a compound.", "For 42 random fragments and faces, a search twice as long from another seed differed by 0.010 eV a copy on average over 216 counts (4% of their mean change with coverage), and 0.24 at worst, where no atom of the slab had moved by over 0.8 Å. Where one had, it was 0.037 eV a copy on average over 69 counts (11% of their mean change with coverage), and 0.23 at worst.", "In 54 random cases with no spin in the narrower cells, VASP's r²SCAN+rVV10 gave the changes in a copy's mean energy with coverage within 0.011 eV of this program's on average (2.4% of their mean size), and 0.05 eV at worst."], "search": "At each count the learned potential PET-MAD began 48 to 96 relaxations, of ordered and random arrangements and of changes to the lowest. Another learned potential also ranked the lowest, with short anneals. DFT relaxed up to 4 of each count, and a lower one may exist.", "reaction": "CH4(g) + NH3(g) → CN* + 3.5 H2(g)", "how_to_read": "A further copy's energy is the mean for those added since the row before. Structures have z from the clean slab's highest atom. Only the last listed copy vibrates, with everything else still, and it needn't be a typical one.", "clean_face_in_rev-vdW-DF2": {"sides_Å": [[12.02, 0.0], [-6.0, 10.42]], "repeats_of_its_smallest_cell": 7, "work_function_eV": 4.45, "highest_atoms_Å": "Si -1.30 7.20 -2.26; Si -4.73 10.17 -2.26; Si 2.13 4.22 -2.26; Si 2.99 8.68 -2.26; Si 5.56 1.24 -2.26; Si 6.42 5.71 -2.26; Si 9.86 2.73 -2.26; Si 0.45 9.17 -2.26; Si 3.02 1.73 -2.26; Si 3.88 6.20 -2.26; Si 10.75 0.25 -2.26; Si 7.31 3.22 -2.26; Si -3.84 7.69 -2.26; Si -0.41 4.71 -2.26; Mo -2.14 9.67 -2.31; Mo 0.43 2.23 -2.31; Mo 1.29 6.70 -2.31; Mo 8.16 0.74 -2.31; Mo 4.72 3.72 -2.31; Mo 5.58 8.19 -2.31; Mo -3.00 5.21 -2.31; Si -0.90 9.43 0.00; Si 1.68 1.99 0.00; Si 2.54 6.45 0.00; Si 9.40 0.50 0.00; Si 5.97 3.48 0.00; Si 6.83 7.94 0.00; Si -1.76 4.97 0.00; Si 0.04 6.94 0.00; Si -3.39 9.92 0.00; Si 3.48 3.96 0.00; Si 4.34 8.43 0.00; Si 6.91 0.99 0.00; Si 7.77 5.45 0.00; Si -0.82 2.48 0.00; Mo -2.57 7.44 -0.11; Mo 0.00 0.00 -0.11; Mo 0.86 4.46 -0.11; Mo 1.72 8.93 -0.11; Mo 4.29 1.49 -0.11; Mo 5.15 5.95 -0.11; Mo 8.59 2.98 -0.11"}, "layers": [{"copies": 1, "per_nm²": 0.8, "each_further_copy_eV": {"rev-vdW-DF2": 2.15, "r²SCAN+rVV10": 2.46, "optB88-vdW": 2.15, "RPBE": 2.81, "range": "0.66 eV, 28% of their mean size (0.31 eV without RPBE)", "signs": "agree"}, "in_rev-vdW-DF2": {"copies_by_their_bonds": {"C to 1 Mo and 2 Si; N to 1 Mo and 2 Si": 1}, "bonds_to_the_slab_Å": {"C–Mo": "2.06", "C–Si": "2.14 to 2.15", "N–Mo": "2.17", "N–Si": "2.20 to 2.21"}, "mean_bader_charge_e": -1.48, "work_function_eV": 4.64, "largest_move_of_a_slab_atom_Å": 0.23, "the_last_copy's_wavenumbers_cm-1": "129 289 371 414 479 1374", "structure_Å": "C 0.56 2.88 1.30; N 0.32 1.62 1.39"}}, {"copies": 3, "per_nm²": 2.4, "each_further_copy_eV": {"rev-vdW-DF2": 2.49, "r²SCAN+rVV10": 2.89, "optB88-vdW": 2.27, "RPBE": 2.78, "range": "0.62 eV, 24% of their mean size (0.62 eV without RPBE)", "signs": "agree"}, "mean_of_all_copies_eV": {"rev-vdW-DF2": 2.38, "r²SCAN+rVV10": 2.75, "optB88-vdW": 2.23, "RPBE": 2.79}, "in_rev-vdW-DF2": {"copies_by_their_bonds": {"C to 1 Mo": 2, "C to 1 Mo and 1 Si; N to 1 Mo": 1}, "bonds_to_the_slab_Å": {"C–Mo": "2.11 to 2.36", "C–Si": "1.87", "N–Mo": "2.31"}, "to_the_nearest_other_copy_Å": "3.25 to 4.84", "mean_bader_charge_e": -0.76, "work_function_eV": 6.61, "largest_move_of_a_slab_atom_Å": 0.27, "the_last_copy_is_bonded": "C to 1 Mo and 1 Si; N to 1 Mo", "the_last_copy's_wavenumbers_cm-1": "123 231 335 373 410 1876", "structure_Å": "C 0.75 4.42 2.05; N 0.66 4.38 3.22; C 5.33 5.99 2.06; N 5.48 5.99 3.22; C 1.02 1.20 1.70; N 0.30 0.39 2.22"}}, {"copies": 7, "per_nm²": 5.6, "each_further_copy_eV": {"rev-vdW-DF2": 2.62, "r²SCAN+rVV10": 2.99, "optB88-vdW": 2.47, "RPBE": 3.15, "range": "0.68 eV, 24% of their mean size (0.52 eV without RPBE)", "signs": "agree"}, "mean_of_all_copies_eV": {"rev-vdW-DF2": 2.51, "r²SCAN+rVV10": 2.89, "optB88-vdW": 2.37, "RPBE": 2.99}, "in_rev-vdW-DF2": {"copies_by_their_bonds": {"C to 1 Mo and 1 Si; N to 1 Mo": 4, "C to 1 Mo": 3}, "bonds_to_the_slab_Å": {"C–Mo": "2.10 to 2.42", "C–Si": "1.88 to 1.89", "N–Mo": "2.31 to 2.33"}, "to_the_nearest_other_copy_Å": "3.14 to 3.63", "mean_bader_charge_e": -0.78, "work_function_eV": 7.74, "largest_move_of_a_slab_atom_Å": 0.35, "the_last_copy_is_bonded": "C to 1 Mo and 1 Si; N to 1 Mo", "the_last_copy's_wavenumbers_cm-1": "128 233 331 353 407 1914", "structure_Å": "C 0.72 7.68 1.68; N 1.47 8.46 2.19; C 4.33 1.46 2.03; N 4.34 1.46 3.20; C 5.02 9.23 1.76; N 5.74 10.07 2.23; C 0.88 4.57 2.03; N 0.89 4.68 3.20; C 8.56 2.95 2.03; N 8.57 2.99 3.20; C 4.15 4.75 1.79; N 4.82 5.64 2.23; C -2.18 5.91 1.76; N -2.62 6.93 2.21"}}, {"copies": 8, "per_nm²": 6.4, "each_further_copy_eV": {"rev-vdW-DF2": 2.75, "r²SCAN+rVV10": 3.0, "optB88-vdW": 2.71, "RPBE": 3.6, "range": "0.89 eV, 30% of their mean size (0.29 eV without RPBE)", "signs": "agree"}, "mean_of_all_copies_eV": {"rev-vdW-DF2": 2.54, "r²SCAN+rVV10": 2.9, "optB88-vdW": 2.41, "RPBE": 3.07}, "in_rev-vdW-DF2": {"copies_by_their_bonds": {"C to 1 Mo and 1 Si; N to 1 Mo": 3, "C to 1 Mo": 2, "C to 1 Mo and 2 Si; N to 1 Mo and 1 Si": 1, "C to 1 Mo and 1 Si": 1, "C to 1 Mo and 1 Si; N to 1 Si": 1}, "bonds_to_the_slab_Å": {"C–Mo": "2.04 to 2.44", "C–Si": "1.87 to 2.27", "N–Mo": "2.20 to 2.42", "N–Si": "1.85 to 2.22"}, "to_the_nearest_other_copy_Å": "2.82 to 3.42", "mean_bader_charge_e": -0.83, "work_function_eV": 7.38, "largest_move_of_a_slab_atom_Å": 0.77, "the_last_copy_is_bonded": "C to 1 Mo and 1 Si; N to 1 Si", "the_last_copy's_wavenumbers_cm-1": "188 378 391 403 489 1821", "structure_Å": "C -2.32 9.18 1.35; N -2.25 10.39 1.54; C 8.56 2.83 2.04; N 8.54 2.66 3.20; C 6.16 10.30 2.00; N 6.33 10.22 3.16; C -0.17 3.30 1.78; N 0.50 4.17 2.26; C 3.71 6.29 1.90; N 4.82 6.19 2.33; C 2.75 10.08 1.76; N 2.10 9.18 2.22; C 4.03 2.78 1.69; N 3.73 3.41 2.65; C -3.22 6.50 1.67; N -3.95 5.75 2.26"}}, {"copies": 10, "per_nm²": 8.0, "each_further_copy_eV": {"rev-vdW-DF2": 3.27, "r²SCAN+rVV10": 3.67, "optB88-vdW": 3.19, "RPBE": 3.9, "range": "0.71 eV, 20% of their mean size (0.48 eV without RPBE)", "signs": "agree"}, "mean_of_all_copies_eV": {"rev-vdW-DF2": 2.69, "r²SCAN+rVV10": 3.06, "optB88-vdW": 2.57, "RPBE": 3.24}, "in_rev-vdW-DF2": {"copies_by_their_bonds": {"C to 1 Mo and 1 Si; N to 1 Si": 4, "C to 1 Mo and 1 Si": 2, "C to 1 Mo": 1, "C to 1 Mo and 1 Si; N to 1 Mo": 1, "C to 1 Si": 1, "C to 1 Mo and 2 Si; N to 1 Mo and 1 Si": 1}, "bonds_to_the_slab_Å": {"C–Mo": "2.05 to 2.41", "C–Si": "1.85 to 2.38", "N–Mo": "2.24 to 2.36", "N–Si": "1.93 to 2.09"}, "to_the_nearest_other_copy_Å": "2.63 to 3.05", "mean_bader_charge_e": -0.84, "work_function_eV": 7.7, "largest_move_of_a_slab_atom_Å": 0.66, "the_last_copy_is_bonded": "C to 1 Mo and 1 Si; N to 1 Si", "the_last_copy's_wavenumbers_cm-1": "163 306 371 388 490 1813", "structure_Å": "C -0.02 4.67 1.76; N -1.04 4.91 2.35; C 8.49 2.78 2.01; N 8.37 2.59 3.17; C 2.70 10.11 1.74; N 2.01 9.26 2.22; C -1.77 8.42 1.63; N -1.09 9.20 2.23; C 2.76 6.35 2.49; N 2.94 6.26 3.64; C 8.49 6.47 1.69; N 7.96 6.00 2.64; C 5.32 4.78 1.62; N 5.61 3.77 2.22; C -0.38 1.27 1.70; N -0.66 1.86 2.69; C 5.82 8.86 1.32; N 5.75 7.64 1.47; C 3.45 1.71 1.75; N 2.44 1.93 2.36"}}, {"copies": 14, "per_nm²": 11.2, "mean_of_all_copies_eV": {"rev-vdW-DF2": 3.05, "r²SCAN+rVV10": 3.43, "optB88-vdW": 2.92, "RPBE": 3.64}, "in_rev-vdW-DF2": {"copies_by_their_bonds": {"C to 1 Mo and 1 Si": 5, "C to 1 Si": 3, "C to 1 Mo and 1 Si; N to 1 Si": 2, "C to 1 Mo": 2, "C to 1 Mo and 2 Si; N to 1 Mo and 1 Si": 1, "C to 1 Mo and 1 Si; N to 1 Mo": 1}, "bonds_to_the_slab_Å": {"C–Mo": "2.02 to 2.36", "C–Si": "1.83 to 2.29", "N–Mo": "2.24 to 2.34", "N–Si": "1.94 to 1.99"}, "to_the_nearest_other_copy_Å": "2.50 to 2.93", "mean_bader_charge_e": -0.72, "work_function_eV": 8.84, "largest_move_of_a_slab_atom_Å": 0.85, "the_last_copy_is_bonded": "C to 1 Mo and 1 Si; N to 1 Mo", "the_last_copy's_wavenumbers_cm-1": "234 275 364 377 441 1919", "structure_Å": "C 5.07 2.53 1.68; N 5.45 2.98 2.71; C 6.58 9.24 1.54; N 6.87 8.17 1.98; C -2.46 7.30 2.00; N -2.45 7.20 3.18; C 9.68 3.73 1.65; N 10.31 4.00 2.61; C 7.86 1.92 1.43; N 7.26 1.05 2.00; C 2.14 8.69 1.90; N 2.46 8.55 3.03; C 2.89 4.08 2.47; N 2.46 4.03 3.56; C 3.35 0.59 1.67; N 2.77 0.14 2.60; C 10.62 0.44 1.77; N 10.06 0.65 2.79; C 0.56 5.79 1.59; N 0.39 6.37 2.61; C 0.66 2.96 1.26; N 0.87 1.77 1.47; C -0.58 9.38 2.63; N -0.42 9.57 3.77; C 7.39 5.32 2.57; N 7.19 5.22 3.71; C 4.52 7.40 1.62; N 4.65 6.33 2.14"}}, {"copies": 15, "per_nm²": 12.0, "mean_of_all_copies_eV": {"rev-vdW-DF2": 3.18, "r²SCAN+rVV10": 3.56, "optB88-vdW": 3.05, "RPBE": 3.77}, "in_rev-vdW-DF2": {"copies_by_their_bonds": {"C to 1 Mo and 1 Si": 7, "C to 1 Si": 3, "C to 1 Mo": 2, "C to 1 Mo and 2 Si": 1, "C to 1 Mo and 1 Si; N to 1 Mo": 1, "C to 1 Mo and 2 Si; N to 1 Mo and 1 Si": 1}, "bonds_to_the_slab_Å": {"C–Mo": "2.02 to 2.41", "C–Si": "1.83 to 2.29", "N–Mo": "2.23 to 2.41", "N–Si": "2.02"}, "to_the_nearest_other_copy_Å": "2.42 to 2.79", "mean_bader_charge_e": -0.7, "work_function_eV": 9.03, "largest_move_of_a_slab_atom_Å": 0.85, "the_last_copy_is_bonded": "C to 1 Si", "the_last_copy's_wavenumbers_cm-1": "111 141 316 386 432 2176", "structure_Å": "C -2.33 5.95 1.51; N -2.19 5.45 2.58; C 2.15 7.81 1.70; N 2.38 7.11 2.63; C 1.09 10.17 1.63; N 0.74 10.69 2.63; C -1.92 10.46 1.51; N -2.09 10.12 2.63; C -3.64 7.98 1.70; N -4.20 8.11 2.73; C 9.63 0.32 2.53; N 9.62 0.03 3.66; C -0.33 3.31 1.63; N 0.10 4.21 2.28; C 2.58 4.97 1.15; N 3.79 4.80 1.34; C -5.66 10.46 1.96; N -5.47 10.55 3.11; C 4.94 7.56 1.61; N 4.96 7.99 2.71; C 2.17 2.22 2.40; N 2.58 2.61 3.43; C 6.44 5.53 1.73; N 6.98 5.37 2.76; C 5.13 2.47 1.55; N 5.55 2.90 2.57; C 8.57 3.00 1.93; N 8.62 2.99 3.10; C -0.35 7.46 2.61; N -0.55 7.85 3.69"}}, {"copies": 16, "per_nm²": 12.8, "mean_of_all_copies_eV": {"rev-vdW-DF2": 3.27, "r²SCAN+rVV10": 3.65, "optB88-vdW": 3.14, "RPBE": 3.88}, "in_rev-vdW-DF2": {"copies_by_their_bonds": {"C to 1 Mo and 1 Si": 8, "C to 1 Mo": 3, "C to 1 Si": 3, "C to 1 Mo and 2 Si; N to 1 Mo": 1, "C to 1 Mo and 1 Si; N to 1 Mo": 1}, "bonds_to_the_slab_Å": {"C–Mo": "2.07 to 2.38", "C–Si": "1.82 to 2.18", "N–Mo": "2.22 to 2.57"}, "to_the_nearest_other_copy_Å": "2.46 to 2.88", "mean_bader_charge_e": -0.66, "work_function_eV": 9.14, "largest_move_of_a_slab_atom_Å": 1.08, "the_last_copy_is_bonded": "C to 1 Mo and 1 Si", "the_last_copy's_wavenumbers_cm-1": "170 216 294 348 373 2000", "structure_Å": "C 0.49 5.03 2.01; N 0.39 5.32 3.15; C 1.03 10.14 1.53; N 0.60 10.58 2.54; C -2.47 10.64 1.59; N -2.82 10.22 2.64; C -3.88 7.81 1.72; N -4.38 7.93 2.78; C 9.49 0.19 2.49; N 9.44 -0.21 3.58; C -1.01 2.64 2.44; N -1.03 2.71 3.61; C 2.71 4.84 0.97; N 3.83 4.94 1.44; C -5.73 10.37 2.01; N -5.59 10.39 3.18; C 4.84 7.59 1.62; N 4.82 7.90 2.76; C 1.97 2.42 2.69; N 2.40 2.88 3.67; C 6.42 5.49 1.73; N 6.71 5.24 2.85; C 5.31 2.86 1.52; N 4.85 2.16 2.35; C 8.19 2.86 1.91; N 7.95 2.78 3.05; C -2.40 5.74 1.58; N -2.37 5.33 2.69; C 1.97 7.76 1.61; N 2.14 7.30 2.68; C -1.32 8.08 1.61; N -0.76 8.16 2.65"}}, {"copies": 21, "per_nm²": 16.8, "mean_of_all_copies_eV": {"rev-vdW-DF2": 4.32, "r²SCAN+rVV10": 4.81, "optB88-vdW": 4.17, "RPBE": 5.02}, "in_rev-vdW-DF2": {"copies_by_their_bonds": {"C to 1 Si": 14, "C to 1 Mo": 7}, "bonds_to_the_slab_Å": {"C–Mo": "1.99", "C–Si": "1.89"}, "to_the_nearest_other_copy_Å": "2.61 to 2.66", "mean_bader_charge_e": -0.53, "work_function_eV": 9.64, "largest_move_of_a_slab_atom_Å": 0.41, "the_last_copy_is_bonded": "C to 1 Si", "the_last_copy's_wavenumbers_cm-1": "206 207 339 377 383 2070", "structure_Å": "C 2.58 6.45 2.28; N 2.57 6.46 3.46; C -1.71 4.96 2.28; N -1.72 4.97 3.46; C 6.02 3.47 2.29; N 6.00 3.48 3.46; C 1.72 1.99 2.29; N 1.71 1.99 3.46; C 9.45 0.50 2.29; N 9.44 0.50 3.46; C -0.85 9.43 2.28; N -0.86 9.43 3.46; C 6.88 7.94 2.28; N 6.87 7.95 3.46; C 5.15 5.96 1.81; N 5.15 5.96 3.01; C 0.86 4.47 1.81; N 0.86 4.47 3.01; C 8.59 2.98 1.81; N 8.59 2.98 3.01; C 4.29 1.49 1.81; N 4.29 1.49 3.01; C -6.00 10.42 1.81; N -6.00 10.42 3.01; C 1.72 8.93 1.81; N 1.72 8.93 3.01; C -2.57 7.44 1.81; N -2.57 7.44 3.01; C -0.86 2.48 2.29; N -0.85 2.48 3.46; C 6.86 1.00 2.29; N 6.88 0.99 3.46; C -3.43 9.93 2.28; N -3.42 9.92 3.46; C 4.29 8.44 2.28; N 4.31 8.43 3.46; C 0.00 6.95 2.28; N 0.01 6.95 3.46; C 7.72 5.46 2.29; N 7.74 5.46 3.46; C 3.43 3.97 2.29; N 3.44 3.97 3.46"}}], "denser_layers": "The search stopped once further copies bound over 3.5 eV more weakly than a lone one on PET-MAD. Beyond 16 in the cell further copies bind over 3.5 eV more weakly than a lone one in rev-vdW-DF2, so those rows are forced packings. A real layer may saturate well before that, or take up more by rebuilding the face further.", "lower_structures": ["In rev-vdW-DF2, with 10 in the cell, a start in which two copies came within bonding distance ended 0.43 eV a cell lower, so that layer is at best metastable.", "In rev-vdW-DF2, with 21 in the cell, a start in which two copies came within bonding distance ended 33.58 eV a cell lower, so that layer is at best metastable."], "whether_the_methods_agree_on_further_copies": {"margin_eV": 0.05, "on_each_member's_sign": {"agree": 5, "disagree": 0}, "on_each_pair's_order": {"agree": 8, "disagree": 0, "too_close_to_tell": 2}}, "doubts": ["Some of these results are doubtful; see the notes after them."], "notes_on_the_results": {"doubts": ["With 14, 15, 16 in the cell, atoms of the slab move by up to 1.1 Å, which the listed structures don't show. So those energies include a lifting of atoms or a rebuilding of the face, which wasn't searched for itself. They can lie several eV a cell above the lowest, so no further copy's energy is listed between such a row and the next."]}, "run_times": ["a search for a fragment's layers with the learned potential PET-MAD (126 atoms): 4,478 s on 16 vCPUs (AMD EPYC).", "anneals by molecular dynamics, and relaxations with a learned potential, and not DFT, 9 runs (86 to 126 atoms): 104 to 132 s each on one shared H100.", "relaxations with a learned potential, and not DFT, 9 runs (86 to 126 atoms): 1 to 5 s each on one shared H100.", "rev-vdW-DF2 relaxation of a slab in our DFT code, 37 runs (84 to 126 atoms): 23 to 1,143 s each on 16 vCPUs (AMD EPYC, Intel Xeon).", "rev-vdW-DF2 single point on a slab in our DFT code, with a search for lower electronic states, 11 runs (84 to 126 atoms): 23 to 3,727 s each on 16 vCPUs (AMD EPYC, Intel Xeon).", "r²SCAN+rVV10 single point on a slab in our DFT code, with a search for lower electronic states, 10 runs (84 to 126 atoms): 89 to 338 s each on 16 vCPUs (AMD EPYC, Intel Xeon).", "optB88-vdW single point on a slab in our DFT code, with a search for lower electronic states, 10 runs (84 to 126 atoms): 34 to 175 s each on 16 vCPUs (AMD EPYC, Intel Xeon).", "RPBE single point on a slab in our DFT code, with a search for lower electronic states, 10 runs (84 to 126 atoms): 37 to 107 s each on 16 vCPUs (AMD EPYC, Intel Xeon).", "rev-vdW-DF2 force constants of an adsorbate by finite differences in our DFT code, 9 runs (86 to 126 atoms): 137 to 790 s each on 16 vCPUs (AMD EPYC, Intel Xeon)."]}